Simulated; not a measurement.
{"formula": "Sr6ZrO8", "space_group": "Fm-3m", "property": "point defect", "of": {"defect": "Li on Sr's site"}, "method": {"name": "HSE06 supercell at one k-point, with the atoms held where r²SCAN left them after a search in PBEsol, and corrected for its size", "program": "VASP 6.6.1, with our DFT code for the band gap and the permittivities, and pydefect 0.10.1 for the correction", "known_error": "Only two deep acceptors' levels were checked, which were 0.06 and 0.13 eV deeper than measured; it binds localised holes less deeply than our study in r²SCAN, by up to 2 eV in the widest gaps."}, "notes": ["Charges from +1 to −1 were calculated, in a supercell of 60 atoms whose images lie 10.1 Å apart. There, at one mean-value k-point, away from Γ, VASP relaxed eleven defect structures with PBEsol, and then, with r²SCAN, the best at each charge that the defect held. A relaxation stops, often at its first step in the second functional, once it is predicted to gain under 4 meV more in the first or 8 meV in the second, and that gain is counted. One that runs out of steps may have up to 50 meV left. The size correction (after Kumagai and Oba) uses a static permittivity of 13.7.", "This Li has no valence electron left to give once the defect's charge is −1, so at +1 the further holes are on the host's atoms. Only the nearest neighbours are listed, so longer bonds may be left out.", "The remaining notes are on the crystal's structure and ground state.", "The gap in r²SCAN is typically 20 to 30% too narrow, by our tests."], "caution": "Some of these results are doubtful; see the notes after them.", "structure": {"cell": {"a": 10.145}, "sites": [["Sr", "24d", 0, 0.25, 0.25], ["Zr", "4a", 0, 0, 0], ["O", "8c", 0.25, 0.25, 0.25], ["O", "24e", 0.211, 0, 0]], "relaxed_in": "r²SCAN", "starting_structure": "a calculated one from the Alexandria database"}, "values": {"host_band_gap_eV": 5.3, "stable_charges": [1, -1], "transition_levels": [{"charges": "+1/-1", "above_valence_band_eV": 0.94, "below_conduction_band_eV": 4.36}]}, "ground_state": {"method": "r²SCAN", "program": "our DFT code", "energy_above_hull_meV_per_atom": 19, "magnetic_order": "none"}, "notes_on_the_results": {"notes": ["VASP then ran HSE06 on three of the defect's structures and on the perfect cell, with the atoms held. Those are the states that were stable in r²SCAN or might become so, and the hybrid hasn't tested any other charge. The valence-band top is the perfect cell's highest level, moved by r²SCAN's step from its k-point to the true top, and the gap of 5.3 eV is HSE06's by our DFT code.", "As the Fermi level rises through the gap, the defect's charge goes from +1 to −1. (+1/−1) lies 0.94 eV above the valence-band top and 4.36 eV below the conduction-band bottom. It takes more than one electron at once (negative U), and there the charge 0 lies 0.13 eV higher.", "Counting from the valence-band top, the study from r²SCAN's energies, in the same gap, has (+1/0) unsettled at 0.46 eV; (0/−1) at 1.17 eV. That study's energy at a charge of 0 isn't plain r²SCAN's, whose self-interaction tends to spread a carrier. The trapped hole's energy is taken from its orbital, as calculated in the same structure without that carrier.", "At a charge of −1, it has 3 O at 2.00 to 2.23 Å, where Sr had 6 O at 2.54 to 2.57 Å (of which 3 O are now 3.04 to 3.35 Å away), and lies 0.7 Å off the site. At a charge of +1, it has 4 O at 1.96 to 2.37 Å, where Sr had 6 O at 2.54 to 2.57 Å (of which 2 O are now 3.14 to 3.47 Å away), and lies 0.8 Å off the site, and one O atom has moved 2.6 Å off its site, and two O have formed a bond of 1.50 Å.", "At a charge of +1, HSE06 leaves a force of 0.8 eV/Å, net of any in the perfect cell, on an atom, so that state might gain up to some tenths of an eV by relaxing. With self-interaction taken out, the study in r²SCAN traps a hole 1.17 eV from the valence-band top, at a charge of 0. Methods can differ by half an eV or more on such a carrier, even on one structure.", "HSE06 often makes so wide a gap too narrow, by a few tenths of an eV or, in the widest, by over 2 eV, so levels may lie further from one edge or both than is given, and one just inside the true gap may be missed."]}, "run_times": {"this_property": ["Our DFT code, r²SCAN single point (15 atoms, 4×4×4 k-mesh): 7 s on 4 vCPUs (Intel Xeon 6975P-C).", "Our DFT code, HSE06 single point with band energies (15 atoms, 3×3×3 k-mesh, bands at 1 k-point): 19 s on 16 vCPUs (AMD EPYC).", "Our DFT code, r²SCAN single point with band energies (15 atoms, 4×4×4 k-mesh, bands at 4 k-points): 6 s on 4 vCPUs (Intel Xeon).", "Our DFT code, r²SCAN DFPT Γ-point phonons, permittivity and Born charges with their ground state (15 atoms, 4×4×4 k-mesh, further k-points of its own for the field's response): 73 s on 4 vCPUs (AMD EPYC 9R45).", "pydefect, finite-size charge corrections, 24 runs: 2 to 3 s each on 4 vCPUs, summing to 53 s.", "Its runs, timed or not, include those on the perfect crystal, and the semilocal search for the defect's structures."]}}